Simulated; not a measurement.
{"formula": "Tl2Pb2NpO6", "space_group": "C2/m", "property": "magnetic ground state among collinear orders", "method": {"name": "r²SCAN", "program": "dft", "known_error": "On compounds of Ce, Yb and the actinides in our tests, it told rightly whether a magnet has a net moment or is an antiferromagnet in 29 of 41, and gave moments to 30 of 43 that have no magnetic order."}, "notes": ["The moments are spins alone, and a site's is that within a sphere whose radius is about 0.4 of its atom's shortest bond.", "A label such as O1 counts that element's sites, in the structure's order.", "The values with spin–orbit coupling rest on a further run, with no atom moved and the spins started along c. All the others leave it out. A small change in an actinide's spin doesn't show that the coupling matters little.", "A partly filled 5f shell has several states in r²SCAN, and a calculation can end in one that is up to 0.1 eV per atom above the lowest, with another gap and another ranking of the magnetic orders.", "The moments on neptunium are the spins alone, without the orbital moment, which opposes the spin and is usually as large or larger. The real moments on neptunium, and their order, may be quite different, or they may vanish.", "r²SCAN puts the filled 5f levels of neptunium too high and the empty ones too low, so the real gap may be much wider than r²SCAN's, as it was by 1.5 to 2 eV in our tests of three dioxides.", "With spin–orbit coupling a gap in r²SCAN is usually too narrow, so it needn't be nearer the real one than the gap without."], "caution": "Some of these results are doubtful; see the notes after them.", "structure": {"cell": {"a": 6.695, "b": 10.413, "c": 6.594, "beta": 104.44}, "sites": [["Tl", "4g", 0, 0.1773, 0], ["Pb", "4h", 0, 0.3309, 0.5], ["Np", "2c", 0, 0, 0.5], ["O", "4i", 0.1594, 0, 0.2811], ["O", "8j", 0.1864, 0.1521, 0.6592]], "relaxed_in": "r²SCAN", "starting_structure": "a calculated one from the Alexandria database"}, "values": {"magnetic_order": "ferromagnetic", "kind_of_order_is_decided_in_this_method": false, "net_moment_μB_per_formula_unit": 1.0, "magnetisation_T": 0.052, "site_moments_μB": {"Np": 1.0, "O1": -0.05, "O2": -0.04}, "with_spin_orbit": {"sizes_of_spin_moments_μB": {"Np": 0.92}, "net_spin_moment_μB_per_formula_unit": 0.95}, "without_it_on_the_same_k_points": {"sizes_of_spin_moments_μB": {"Np": 1.0}, "net_spin_moment_μB_per_formula_unit": 1.0}, "list_of_orders": [{"order": "spins opposed in none of the Np–Np pairs at 6.19 Å and all at 6.59 Å", "energy_meV_per_magnetic_atom": -0.1}, {"order": "parallel spins", "energy_meV_per_magnetic_atom": 0}, {"order": "spins opposed in half of the Np–Np pairs at 6.19 Å and none at 6.59 Å", "energy_meV_per_magnetic_atom": 0.1}, {"order": "spins opposed in half of the Np–Np pairs at 6.19 Å and all at 6.59 Å", "energy_meV_per_magnetic_atom": 0.2}, {"order": "spins opposed in all of the Np–Np pairs at 6.19 Å and none at 6.59 Å", "energy_meV_per_magnetic_atom": 0.3}]}, "ground_state": {"method": "r²SCAN", "program": "dft", "energy_above_hull_meV_per_atom": 68}, "notes_on_the_results": {"notes": ["By their coarse meshes of k-points, the list's energies can be several meV off.", "The lowest orders that were compared lie within 1 meV per magnetic atom of each other, so in this method the crystal would order only below about 10 K, if at all, unless other pairs of spins couple more strongly.", "The magnetic order is undecided, since the lowest states are too close to rank with confidence. One of them has opposed spins and no net moment, and the values are for another.", "No state is clearly lower than this one, of those found from seven collinear starts. The list's distances and energies, per Np, are from rougher runs with fewer k-points, on the structure relaxed from parallel spins. With the full k-points, and relaxed only where that promised a gain, the best other state lies 0.1 meV per Np lower. That is so slight that parallel spins are shown by convention. The gap depends on the order: in r²SCAN and on the same k-points, another state, with opposed spins and no net moment, has a gap that is 0.09 eV wider. The list leaves out further states, from +0.5 up."]}}